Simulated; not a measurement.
{"formula": "K3PmSm2O6", "space_group": "C2/m", "property": "electric field gradients and quadrupole couplings", "method": {"name": "r²SCAN", "program": "our DFT code", "known_error": "In our tests on 74 crystals, 83 quadrupole couplings of various elements lay typically 10% from the measured ones, and within 25% four times in five, though small ones can be far off."}, "notes": ["The gradients are for atoms at rest. Vzz is the tensor's principal value of largest size. A coupling is the size of eQVzz/h, for the isotope's tabulated quadrupole moment Q (Stone, IAEA, INDC(NDS)-0833, 2021). A site's number counts its element's sites in the structure's order.", "Any hyperfine field from the 4f moments of Pm and Sm is left out.", "The remaining notes are on the crystal's structure and ground state.", "Pm and Sm are calculated as trivalent, with their 4f electrons held in the core, so those moments and levels are left out. Their PAW files are pslibrary's, regenerated with an added f projector that was set by agreement with VASP.", "Sm's empty 4f level may really lie below the conduction band, and narrow the gap.", "The gap in r²SCAN is usually too narrow, unless a real 4f level lies inside it."], "values": {"sites": {"K1": {"Vzz_1e21_V_per_m2": -3.09, "asymmetry": 0.0, "Vzz_axis": "at 44° to its shortest bond (to O)", "isotope": "39K", "quadrupole_coupling_size_MHz": 4.5, "highest_NQR_line_MHz": 2.25}, "K2": {"Vzz_1e21_V_per_m2": -3.08, "asymmetry": 0.0, "Vzz_axis": "at 46° to its shortest bond (to O)", "isotope": "39K", "quadrupole_coupling_size_MHz": 4.49, "highest_NQR_line_MHz": 2.25}, "Pm": {"Vzz_1e21_V_per_m2": null}, "Sm": {"Vzz_1e21_V_per_m2": null}, "O1": {"Vzz_1e21_V_per_m2": 0.55, "asymmetry": 0.12, "isotope": "17O", "quadrupole_coupling_size_MHz": 0.342, "highest_NQR_line_MHz": 0.102}, "O2": {"Vzz_1e21_V_per_m2": 0.54, "asymmetry": 0.12, "isotope": "17O", "quadrupole_coupling_size_MHz": 0.337, "highest_NQR_line_MHz": 0.101}}}, "structure": {"cell": {"a": 6.182, "b": 10.707, "c": 6.56, "beta": 108.31}, "sites": [["K", "2a", 0, 0, 0], ["K", "4g", 0, 0.333, 0], ["Pm", "2d", 0, 0.5, 0.5], ["Sm", "4h", 0, 0.1667, 0.5], ["O", "4i", 0.2283, 0, 0.6911], ["O", "8j", 0.2313, 0.3323, 0.6909]], "relaxed_in": "r²SCAN", "starting_structure": "a calculated one from the Alexandria database"}, "ground_state": {"method": "r²SCAN", "program": "our DFT code", "energy_above_hull_meV_per_atom": 0, "magnetic_order_without_4f_moments": "none"}, "notes_on_the_results": {"notes": ["In 10²¹ V/m², Vzz comes out as +16.6 (asymmetry 0.00) at Pm and +15.9 (asymmetry 0.00) at Sm. That isn't given as a value, since the 4f electrons are frozen as a round shell, which leaves out their own gradient."]}, "run_times": {"this_property": ["Our DFT code, r²SCAN single point with electric field gradients (12 atoms, 192 k-points): 18 s on 4 vCPUs (Intel Xeon)."]}}